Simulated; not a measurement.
{"formula": "K3Ca(PO4)2", "space_group": "C2/m", "property": "refractive index and optical absorption", "method": {"name": "r²SCAN by independent particles, moved to HSE06's gap, without excitons, local fields, phonons or spin–orbit coupling", "program": "dft", "known_error": "We have no test on magnets, and in our tests on 54 other crystals with direct gaps over 1.2 eV, it missed the refractive index measured below the gap by 3% on average."}, "notes": ["In a magnet one shift for all transitions is crude, and those within an ion's own shell, which colour many such crystals, are missing. Local fields, which are strong in a molecule or a molecular ion, would lower the index most along its bonds, and can halve the birefringence.", "The onsets share the error of HSE06's gap. We have no test on such magnets, and in our tests on 44 magnetic insulators of 3d metals HSE06 missed the measured gap by 0.7 eV on average.", "Coordinates of k are in the reciprocal axes of the conventional cell.", "The remaining notes are on the crystal's structure and ground state.", "Where the moments lie on non-metals, the gap in r²SCAN can be far narrower than a hybrid functional's.", "r²SCAN can choose the wrong magnetic order, or give one to a crystal that really has none."], "caution": "The crystal's structure or ground state is in some doubt; see the notes after the results.", "values": {"refractive_index_at_long_wavelengths": 1.87, "electronic_permittivity": 3.64, "refractive_index_at_589_nm": 1.2, "refractive_index_at_589_nm_by_polarisation": {"at 33° from a": 0.54, "along b": 1.5, "at 27° from c": 1.59}, "birefringence_at_long_wavelengths": 0.794, "birefringence_at_589_nm": 1.045, "abbe_number": null, "onset_of_direct_absorption_at_1_per_μm_eV": 1.61, "onset_above_band_gap_eV": 0.03, "onset_of_direct_absorption_at_10_per_μm_eV": 1.65, "direct_absorption_at_589_nm_per_μm": 19, "efficiency_of_an_ideal_solar_cell_0.5_μm_thick_by_direct_absorption_percent": 22.9}, "structure": {"cell": {"a": 9.92, "b": 5.69, "c": 7.366, "beta": 96.02}, "sites": [["K", "2a", 0, 0, 0], ["K", "4i", 0.3291, 0, 0.3087], ["Ca", "2c", 0, 0, 0.5], ["P", "4i", 0.3469, 0, 0.7559], ["O", "4i", 0.1915, 0, 0.7158], ["O", "4i", 0.3761, 0, 0.9679], ["O", "8j", 0.0928, 0.279, 0.3242]], "relaxed_in": "r²SCAN", "starting_structure": "a calculated one from the Alexandria database"}, "ground_state": {"method": "r²SCAN", "program": "dft", "energy_above_hull_meV_per_atom": 32, "magnetic_order": "ferromagnetic", "kind_of_order_is_decided_in_this_method": false}, "notes_on_the_results": {"notes": ["Every transition is moved up by 0.71 eV, which makes the least direct gap 1.61 eV, as in HSE06. The band gap in HSE06 is 1.58 eV, and without phonons nothing is absorbed between the two.", "The transition across r²SCAN's least direct gap, at the zone-boundary point k = (1, 0, −0.5), is weak: its Kane energy 2|p|²/m is 0.66 eV, as a mean over polarisations. No transition at that point up to 3.0 eV higher has a mean Kane energy of 1 eV. But absorption is strong just above that gap, so the transition across the least direct gap doesn't describe the edge.", "Some polarisation reaches 1 per μm at 1.61 eV, but from 2.42 to 2.87 eV none does, and only at 3.37 eV do they all. The first polarisation lies at 39° from a and the last along b, 90° apart. In between, the strongest absorption falls back to 0.00 per μm, at 2.60 eV.", "Up to 9 eV, the mean ε₂, smoothed by 0.1 eV, has peaks of 8.6 at 1.7 eV, 0.88 at 3.5 eV, 0.23 at 6.3 eV and 1.9 at 8.9 eV.", "Light of 589 nm lies above the direct gap, so the index there is the real part of a complex one, which we haven't tested and which can change fast with the wavelength. The mean index doesn't rise from 656 nm to 486, where it is 1.46 and 1.06, so it has no Abbe number.", "The mean indices, the absorption, its onsets and the efficiency are from n and k averaged over the three principal polarisations, whose permittivities are the eigenvalues of the complex tensor. The electronic permittivity is the mean of those eigenvalues in the static limit, and so needn't be the mean index squared. At 589 nm the three polarisations have indices of 0.56, 1.50 and 1.55, and coefficients 4πk/λ of 54, 0.94 and 2.8 per μm. The principal polarisations aren't all linear here, so their indices differ from those of linear ones, which give the birefringence. The onsets that are given for single polarisations are for linear ones, which needn't be these. Where the polarisations differ much, a real film or powder can be far from their mean, depending on its grains' size and orientation. For the first polarisation, ε₁ is negative, and a flat face would reflect 75% of the light, so the coefficient says how fast light dies away inside the crystal, and not how much of a beam is absorbed. Strong transitions at lower photon energies push at least one polarisation's ε₁ near or below zero there. Local fields and those transitions' lifetimes would move and weaken that resonance, so the values at this wavelength are only rough.", "Sunlight (AM1.5G) offers 26.2 mA/cm² above the band gap of 1.58 eV, of which a film 500 nm thick on a mirror, with no reflection at its front, absorbs 19.5. With only the radiative loss of a perfect absorber with that gap, a film's efficiency would be 22.9%.", "At photon energies where a polarisation has a negative ε₁ and an ε₂ under 0.05, it reflects light and hardly absorbs it, so its k counts as zero in the absorption, the onsets and the efficiency. That holds for a uniform film, and for these smeared lines, which have no far tails. Lines with tails could absorb much of that light, and so could a film of very fine grains, unless all three ε₁ are negative. Counting that k would raise the efficiency from 22.9 to 25.4%. Part of the solar current comes from photon energies at which a polarisation has a negative ε₁, and a flat face would reflect over 90% of its light. Leaving those k out would lower the efficiency from 22.9 to 20.0%.", "The remaining notes are on the crystal's structure and ground state.", "The crystal's relaxation began in space group P-3m1 with 14 atoms in the primitive cell, and didn't keep that symmetry.", "The magnetic order is undecided, since the lowest states are too close to rank with confidence.", "The gap depends on the order: in r²SCAN and on the same k-points, another state, with opposed spins and no net moment, has a gap that is 0.14 eV wider."]}, "run_times": {"this_property": ["HSE06 single point with band energies (14 atoms, 36 k-points, bands at 3 k-points, spin-polarised): 18 s on 16 vCPUs (Intel Xeon).", "r²SCAN single point with independent-particle optics (14 atoms, 200 k-points, 100-point k-mesh for the optics, 97 bands, k·p interpolation between the k-points, spin-polarised): 31 s on 16 vCPUs (Intel Xeon).", "r²SCAN single point with independent-particle optics (14 atoms, 200 k-points, 1 k-point for the optics, 24 empty bands, spin-polarised): 14 s on 16 vCPUs (AMD EPYC).", "Together these used 17 vCPU-minutes."]}}